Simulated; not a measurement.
{"formula": "SrNi2Fe(PO4)3", "space_group": "Imma", "property": "orbital make-up of the electronic states", "method": {"name": "r²SCAN+U (U = 2.4 eV on Ni and 2.5 eV on Fe), with Löwdin's projections of the states", "program": "our DFT code", "known_error": "In our tests on eleven compounds of Cr to Ni, VASP's U, which acts on other orbitals than our DFT code's, gave the d states 1 to 9 points more of the valence edge, in one made the lowest empty state another band's, and moved the d states' centre up by up to 0.4 eV and the anion's p down by up to 0.6 in the five where those were compared, while another choice of orbitals often changes a share by 10 to 60% of itself."}, "notes": ["Our DFT code projects the states on free atoms' orbitals, made orthogonal by Löwdin's method, and our own script averages over energy, so counts and shares are approximate.", "A shell's centre is the mean energy of the middle 80% of its filled states, over all its element's atoms, and its marks are the means around their 10% and 90% points. Its count includes its share of the bonds, so a formally empty shell has one too.", "What a shell has below the lowest energy that is counted, as in the 2s bands of N, O and F, is left out, so its count can be short.", "Energies are from the valence-band top, and states are counted down to −12 eV. A shell may have gaps between its marks, so its centre is a mean and needn't be a level. Weight in a distant band can pull a mark far out, and the centre too.", "The U lowers the filled states of the shell that it acts on and raises the empty ones, so these figures depend on its size.", "The shares of the highest filled and the lowest empty state are means over any states that are degenerate with them. Those within 0.3 eV can differ, since a flatter band nearby can outweigh that state.", "The rest of the states lies in shells that aren't named, such as most elements' outer s, or in no orbital, as between the atoms. Most metals' empty p shells aren't projected on, so their neighbours' counts and shares take in part of that weight.", "The empty d shell of Sr is projected on for the shares, and not for the counts.", "The d shell of Sr is wide enough to take in part of the neighbours' states, so its weight in the filled states can be too high.", "The remaining notes are on the crystal's structure and ground state.", "In our tests on oxides, the gap in r²SCAN with a U missed measured ones by 0.5 eV on average, and was about as often too wide as too narrow.", "r²SCAN+U can choose the wrong magnetic order, or give one to a crystal that really has none."], "values": {"filled_shells": {"Ni 3d": {"electrons_per_atom": 8.2, "centre_eV": -2.4, "lower_mark_eV": -5.1, "upper_mark_eV": -0.8}, "Fe 3d": {"electrons_per_atom": 5.6, "centre_eV": -6.01, "lower_mark_eV": -7.9, "upper_mark_eV": -2.1}, "P 3p": {"electrons_per_atom": 1.0, "centre_eV": -5.43, "lower_mark_eV": -7.0, "upper_mark_eV": -2.6}, "O 2p": {"electrons_per_atom": 5.1, "centre_eV": -3.29, "lower_mark_eV": -6.9, "upper_mark_eV": -0.7}}, "shares_within_0.3_eV_of_the_valence_band_top_percent": {"O 2p": 81, "Ni 3d": 14, "Fe 3d": 3, "the rest": 2}, "shares_within_0.3_eV_of_the_conduction_band_bottom_percent": {"Fe 3d": 91, "O 2p": 7, "P 3p": 1, "the rest": 1}, "shares_of_the_highest_filled_state_percent": {"O 2p": 75, "Ni 3d": 21, "Fe 3d": 3, "the rest": 1}, "shares_of_the_lowest_empty_state_percent": {"Fe 3d": 93, "O 2p": 5, "the rest": 1}}, "structure": {"cell": {"a": 10.401, "b": 13.163, "c": 6.519}, "sites": [["Sr", "4e", 0, 0.25, 0.4086], ["Ni", "8g", 0.25, 0.6335, 0.25], ["Fe", "4a", 0, 0, 0], ["P", "4e", 0, 0.25, 0.9135], ["P", "8g", 0.25, 0.0714, 0.25], ["O", "8h", 0, 0.1558, 0.0505], ["O", "8i", 0.118, 0.25, 0.7682], ["O", "16j", 0.1383, 0.0066, 0.7935], ["O", "16j", 0.2112, 0.1356, 0.4339]], "relaxed_in": "r²SCAN+U (U = 2.4 eV on Ni and 2.5 eV on Fe)", "starting_structure": "a calculated one from the Materials Project"}, "ground_state": {"method": "r²SCAN+U", "program": "our DFT code", "energy_above_hull_meV_per_atom": 0, "magnetic_order": "antiferromagnetic"}, "run_times": {"this_property": ["Our DFT code, r²SCAN+U single point with density of states, 2 runs (76 atoms, 36 k-points, 270-point k-mesh for the density of states, spin-polarised): 10 to 11 min each on 16 vCPUs (AMD EPYC).", "Of these, the runs added for the analysis of the shells (methods run: r²SCAN+U) used 2.8 vCPU-hours.", "Of these, the runs added for the analysis of the band edges (methods run: r²SCAN+U) used 2.9 vCPU-hours.", "A calculation may also rest on runs that weren't added for it."]}}